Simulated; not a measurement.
{"formula": "YMnAl5", "space_group": "P4/mmm", "property": "magnetocrystalline anisotropy and orbital moments", "method": {"name": "r²SCAN with spin–orbit coupling, in the projected form, by second variation, summed by tetrahedra", "program": "dft", "known_error": "On 20 ferromagnetic metals in our tests, given their measured structures and orders, it had the measured easy direction for 16 and the anisotropy constant within a factor of two for 10, but another order can reverse its sign. r²SCAN has no unique form for spins that can tilt. On 60 random magnets with small cells, in the DFT code but with smearing, older PAW data and coarser k-meshes, the spin–orbit part in its multicollinear form, which we trust less, differed from the projected form's by a median of 21%, and had the other sign for 6. In the projected form, second variation came within 10% of self-consistent runs for 56 of the 58 of those that had both."}, "notes": ["In the calculated order, spins are opposed in all of the Mn–Mn pairs at 4.30 Å and in none at 6.08 Å. The real crystal's pattern can be another.", "The anisotropy is for 0 K, and includes the dipolar energy. We haven't tested the orbital moments against measurements.", "The remaining notes are on the crystal's structure and ground state.", "r²SCAN can give a metal moments that are too large, or that the real one lacks, and can choose the wrong order."], "values": {"anisotropy_constant_MJ_per_m3": 0.098, "anisotropy_energy_meV_per_magnetic_atom": 0.078, "easy_axis": "c", "direction_is_clear_of_the_k_point_error": true, "orbital_moments_μB": {"spins along c": {"Y": -0.004, "Mn": 0.021}, "spins along a": {"Y": -0.001, "Mn": 0.02}}}, "structure": {"cell": {"a": 4.298, "c": 6.886}, "sites": [["Y", "1a", 0, 0, 0], ["Mn", "1b", 0, 0, 0.5], ["Al", "1c", 0.5, 0.5, 0], ["Al", "4i", 0, 0.5, 0.307]], "relaxed_in": "r²SCAN", "starting_structure": "a calculated one from the Alexandria database"}, "ground_state": {"method": "r²SCAN", "program": "dft", "energy_above_hull_meV_per_atom": 70, "magnetic_order": "antiferromagnetic"}, "notes_on_the_results": {"notes": ["Spin–orbit coupling is added to the collinear state by second variation. In r²SCAN the spin moments within atomic spheres are Y ±0.12, Mn ±2.65 μB.", "The easy axis is c. Spins at right angles to it, along a, cost 0.078 meV per magnetic atom more, so K = 0.098 MJ/m³, to within about 0.004 from the k-points and how they are summed.", "In meV per magnetic atom, the energy along a less that along c is made of +0.064 from spin–orbit coupling in second variation with smearing, +0.001 from removing the smearing and +0.013 from the dipolar fields between the atoms (without a sample's shape). Half the change in each element's spin–orbit energy is Y −0.030, Mn +0.091, Al +0.001. That splits what two elements cause together equally between them, and would add up to the first part if second order were exact.", "Orbital moments are means over a site's atoms, projected on orthogonalised (Löwdin) atomic orbitals, in second variation, and positive where parallel to the atom's spin.", "The dipolar part is summed over the spin density of the run without spin–orbit coupling. It leaves out each atom's field on itself, taking an atom to be all the points that lie nearest to it. With touching spheres as the atoms, it would be +0.015 meV per magnetic atom, in place of +0.013.", "In its projected form, r²SCAN sees the spin density only along the direction that is being tested, so a tilt of the spins away from that direction has no exchange field.", "The finest k-mesh has 1,728 points. The directions' energies are summed on it by tetrahedra, which have no smearing but converge more slowly with the k-mesh. The density, the spin and orbital moments and the elements' shares have a Gaussian smearing of 0.1 eV. The PAW data and the cutoff, of 528 eV, are the defaults of the DFT code."]}, "run_times": {"this_property": ["r²SCAN single point (14 atoms, 216 k-points, spin-polarised): 19 s on 4 vCPUs (Intel Xeon).", "NumPy and SciPy, dipolar sum over the spin density: 8 s on 4 vCPUs (Intel Xeon).", "r²SCAN single point with force-theorem magnetic anisotropy, continued from the converged state (14 atoms, 216 k-points, 1,728-point k-mesh for the non-self-consistent bands, spin-polarised): 3.0 min on 4 vCPUs (Intel Xeon).", "Together these used 14 vCPU-minutes."]}}